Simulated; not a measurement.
{"title": "First ligand exchange, on amorphous HfO₂ with 6.7 OH per nm²: Zr(NMe₂)₄ binds at O–H and loses NMe₂ as HNMe₂", "sort": "first ligand exchange", "process": "Steps of this sort occur in a precursor's half-cycle of atomic layer deposition. These molecules and this surface are one of many combinations that were calculated for comparison, and need not be a working process.", "equation": "O–H* + Zr(NMe₂)₄ → O–Zr(NMe₂)₃* + HNMe₂", "notation": "A star marks what is bound to the surface. NMe₂ is dimethylamido.", "surface": "amorphous HfO₂ with 6.7 OH per nm²", "molecules": ["Zr(NMe₂)₄, tetrakis(dimethylamido)zirconium (TDMAZ)", "HNMe₂, dimethylamine"], "series": [{"series": "on several surfaces: Zr(NMe₂)₄ binds at X–H and loses NMe₂ as HNMe₂", "what_changes": "the surface", "here": "amorphous HfO₂ with 6.7 OH per nm²"}, {"series": "on amorphous HfO₂ with 6.7 OH per nm²: M(NMe₂)₄ binds at O–H and loses NMe₂ as HNMe₂", "what_changes": "the central atom M", "here": "Zr"}, {"series": "on amorphous HfO₂ with 6.7 OH per nm²: ZrL₄ binds at O–H and loses L as HL", "what_changes": "the ligand L", "here": "NMe₂"}, {"series": "on amorphous HfO₂ with 6.7 OH per nm²: a precursor of Zr binds at O–H and loses NMe₂ as HNMe₂", "what_changes": "the rest of the precursor", "here": "Zr(NMe₂)₄"}, {"series": "on amorphous HfO₂ with 6.7 OH per nm²: Zr(NMe₂)₄ loses one NMe₂ after another, the first as it arrives from the gas", "what_changes": "the number of ligands already lost", "here": 0}], "method": {"slab": "The slab was cut from a glass that the learned potential PET-MAD-S 1.6 quenched from the melt, and that r²SCAN+rVV10 relaxed to zero stress. Its lower part is held, and carries three split water molecules. That potential placed the water, and annealed the slab, and r²SCAN+rVV10 then chose among several forms. This is one patch of 1.2 nm² of one glass, whose sites differ from each other and from other patches'. For this record DFT relaxed all but the 49 held atoms of the slab's 105 (Hf₂₈H₁₄O₆₃), in a periodic cell of 11.05 by 10.82 Å at 92° (1.19 nm²) that is 35 Å high.", "dft": "Plane-wave PAW DFT in our DFT code, with a cutoff of 540 eV (around which the plane waves fade out), the Γ point alone, Gaussian smearing of 0.01 eV and a dipole correction. Each gas is one molecule in a box, at the same cutoff. Structures were converged on r²SCAN+rVV10's own forces, to 0.03 eV/Å unless a doubt says otherwise, by our optimiser, in which a learned potential only chooses the next point. Each energy is then a single point with a search for lower electronic states, magnetic ones included. The values in HSE06-D3(BJ), rev-vdW-DF2, RPBE and ωB97M-V are such single points on r²SCAN+rVV10's structures, and not those methods' own minima or saddles. RPBE has no dispersion term, so can put a state that dispersion binds, as it does a large adsorbed molecule, far too high.", "search": "Paths were searched with the potential PET-MAD (PET-MAD-S 1.6, learned from r²SCAN without spin), with D3(BJ) added. From 32 choices of reacting atoms it relaxed 224 poses with the bonds half made, tried to climb from 32 of them to saddles, and drove the bonds from 20 other starts, and found 39 paths, repeats included. The choices were of these sorts: at an OH bonded to one Hf, with that group's own hydrogen; at an OH bonded to two Hf, with that group's own hydrogen; at an OH bonded to one Hf, with the proton of a neighbour, an OH bonded to one Hf; at an OH bonded to one Hf, with the proton of a neighbour, an OH bonded to two Hf; at an OH bonded to two Hf, with the proton of a neighbour, an OH bonded to two Hf; at an OH bonded to two Hf, with that group's own hydrogen, from a start that also touches an OH bonded to one Hf; at an OH bonded to one Hf, with that group's own hydrogen, from a start that also touches an OH bonded to two Hf; at an OH bonded to two Hf, with that group's own hydrogen, from a start that also touches an O atom bonded to three Hf. A second learned potential made 192 further searches for saddles and relaxed 200 poses of the adsorbed gas. One of the lowest paths was then tried in DFT. A lower path, or another reaction altogether, may exist. Any barrier between the gas and the path's start wasn't searched for in DFT.", "zero_point_terms": "They are harmonic, from the vibrations of 17 atoms at and around the reacting bonds, with all the others held. Each is for r²SCAN+rVV10's own states, and needn't suit a method whose value is between others. None is given for a value whose free molecule isn't wholly among those atoms.", "warnings": "The optimiser's points go through the program's interface for dynamics, which can warn of a trajectory's energy whenever the search jumps to an unrelated structure. A real change of electronic state at a given structure shows against its single point, and is then listed as a doubt."}, "known_errors": ["This sort of step missed our check against measurements. Against 4 measured apparent activation energies, of silanes with silica's OH and of water with Al–CH₃, with zero-point terms added, r²SCAN+rVV10 was off by 0.27 eV on average (31% of their mean size), and too low in 2. On the same structures the error was 0.26 eV (30%) in HSE06-D3(BJ), 0.28 eV (33%) in rev-vdW-DF2, 0.48 eV (56%) in RPBE. Of 5 differences over 0.3 eV between those cases, r²SCAN+rVV10 had the right sign in 3, and was off by 0.45 eV (55%) on average. One reference was measured in supercritical CO₂, and one is our slope through two measured rates. No barrier of a metal precursor, or on a nitride, was checked. As a rough test of energies, one molecule's ligand exchanges in r²SCAN+rVV10 released this share of a whole cycle's measured heat, which includes the film's condensation: 72% for Al₂O₃.", "In 97 random steps of this kind, searched with one potential, a second search with twice the tries found a path more than 0.1 eV lower, or one with no barrier, in 16, where barriers averaged 0.9 eV. Three slower ones hadn't ended, and neither search can find a mechanism that wasn't among its routes.", "On our structures, mostly of non-metals, VASP's single points repeated 133 of r²SCAN+rVV10's barriers to 0.008 eV on average (1% of their mean size), and 159 reaction energies to 0.012 eV (1%). A finer k-mesh moved such values by under 0.01 eV on average (under 1%), and by 0.17 eV at most.", "Energies are electronic ones, extrapolated to no smearing, with no zero-point, thermal or entropy terms and no spin–orbit coupling. They hold for this slab and coverage, and the slab's size wasn't varied for this case."], "reacting_bonds": {"site_and_mechanism": "at an OH bonded to two Hf, with that group's own hydrogen", "bonds_to_form": ["H99–N108", "Zr106–O72"], "bonds_to_break": ["O72–H99"], "bonds_free_to_break_or_stay": ["Zr106–N108"]}, "outcome": "No barrier was found along this path. DFT followed it downhill to the reacted state. It starts 0.09 eV below the reactants apart, with the gas's nearest atom 2.5 Å from one of the surface's. That took a rough scan of the bonds' lengths out of a shallow minimum, which rose by no more than 0.04 eV. The gas can also stay whole, as the adsorbed complex, and the barrier from that is unknown. The path's largest rise is from the path's end to the products apart.", "values": [{"quantity": "barrier from the path's start to its end", "definition": "No saddle was found, in r²SCAN+rVV10. The other methods didn't test that.", "eV": {"r²SCAN+rVV10": 0.0}}, {"quantity": "largest rise", "definition": "Each method's own largest rise from one state to a later one, between the reactants and the products, among the states that it calculated, but for the adsorbed complex. In r²SCAN+rVV10 it's from the path's end to the products apart.", "eV": {"r²SCAN+rVV10": 0.82, "HSE06-D3(BJ)": 0.74, "rev-vdW-DF2": 0.72, "RPBE": 0.0, "ωB97M-V": 0.88}, "agreement": "The slab's 4 methods with dispersion span 0.16 eV, or 20% of r²SCAN+rVV10's value.", "zero_point_term_to_add_eV": {"r²SCAN+rVV10": -0.08}}, {"quantity": "adsorption energy", "definition": "The energy of the adsorbed complex less that of the reactants apart. It's negative where the gas binds. The value includes a change of the surface's own, in which O51–Hf55 parted. Only places near the reacting sites were searched.", "eV": {"r²SCAN+rVV10": -2.2, "HSE06-D3(BJ)": -2.2, "rev-vdW-DF2": -1.86, "RPBE": -0.1, "ωB97M-V": -2.25}, "agreement": "The slab's 4 methods with dispersion agree on the sign, and span 0.39 eV, or 18% of r²SCAN+rVV10's value. RPBE, without dispersion, has the same sign as r²SCAN+rVV10."}, {"quantity": "reaction energy", "definition": "The energy of the products apart less that of the reactants apart. It's negative where the step releases energy. The surface after was relaxed from this path's end, and may not be in its lowest form.", "eV": {"r²SCAN+rVV10": -1.92, "HSE06-D3(BJ)": -2.1, "rev-vdW-DF2": -1.64, "RPBE": -0.61, "ωB97M-V": -2.03}, "agreement": "The slab's 4 methods with dispersion agree on the sign, and span 0.46 eV, or 24% of r²SCAN+rVV10's value. RPBE, without dispersion, has the same sign as r²SCAN+rVV10."}, {"quantity": "reaction energy to the lowest product found", "definition": "The same equation's energy, to the lowest product of a separate search over sites and conformers, which a learned potential proposed and DFT relaxed. No path to that product was calculated. This case's series take this value. Its route or site, before it relaxed: at an OH bonded to two Hf, with the proton of a neighbour, an OH bonded to two Hf. In it O94 is bonded to H98, Hf84, Hf55 and Zr106; O97 is bonded to Hf55, Hf79 and Zr106; H98 is bonded to O94; Zr106 is bonded to N108, N126, N135, O97, O78, O94 and C109. It's the lower of the two in r²SCAN+rVV10, but in RPBE the product of the plain reaction energy lies lower.", "eV": {"r²SCAN+rVV10": -2.35, "HSE06-D3(BJ)": -2.54, "rev-vdW-DF2": -2.0, "RPBE": -0.26, "ωB97M-V": -2.5}, "agreement": "The slab's 4 methods with dispersion agree on the sign, and span 0.54 eV, or 23% of r²SCAN+rVV10's value. RPBE, without dispersion, has the same sign as r²SCAN+rVV10."}, {"quantity": "reaction energy before anything leaves", "definition": "The energy of the path's end less that of the reactants apart.", "eV": {"r²SCAN+rVV10": -2.74, "HSE06-D3(BJ)": -2.84, "rev-vdW-DF2": -2.36, "RPBE": -0.49, "ωB97M-V": -2.92}, "agreement": "The slab's 4 methods with dispersion agree on the sign, and span 0.56 eV, or 20% of r²SCAN+rVV10's value. RPBE, without dispersion, has the same sign as r²SCAN+rVV10."}, {"quantity": "desorption energy of what leaves", "definition": "The energy of the products apart less that of the path's end. It includes the surface's relaxation afterwards, and no barrier to it was searched for.", "eV": {"r²SCAN+rVV10": 0.82, "HSE06-D3(BJ)": 0.74, "rev-vdW-DF2": 0.72, "RPBE": -0.12, "ωB97M-V": 0.88}, "agreement": "The slab's 4 methods with dispersion agree on the sign, and span 0.16 eV, or 20% of r²SCAN+rVV10's value. RPBE, without dispersion, has the opposite sign to r²SCAN+rVV10.", "zero_point_term_to_add_eV": {"r²SCAN+rVV10": -0.08}}], "states": {"about": "All of these are r²SCAN+rVV10's, unless a key names another method. An atom's number is its place in the cell, and a bonded neighbour is any atom within about 1.3 times the sum of the covalent radii, which at a saddle can be a mere contact. Energies count from the surface before the step, with any arriving gas far away. Stiff vibrations are the harmonic ones above 1300 cm⁻¹, of the atoms around the reacting bonds alone. A slab's gap and edges are those of the whole thin slab at its k-points, surface states and underside included, so they aren't the material's own. Where a molecule has no bound empty level, its LUMO is a state of its box. The dipole is the whole cell's, and is positive where its positive end is on top.", "in_order": [{"state": "the surface before the step", "is": "a minimum", "lengths_Å": {"O72–H99": 0.96}, "stiff_vibrations_per_cm": [3883], "bonded_neighbours_Å": {"O72": "H99 0.96, Hf74 2.13, Hf55 2.21", "H99": "O72 0.96"}, "bader_charges_e": {"O72": -1.31, "H99": 0.59}, "gap_eV": {"r²SCAN+rVV10": 4.29, "HSE06-D3(BJ)": 5.31}, "band_edges_from_the_vacuum_eV": {"r²SCAN+rVV10": {"highest_filled": -5.69, "lowest_empty": -1.4}, "HSE06-D3(BJ)": {"highest_filled": -6.39, "lowest_empty": -1.07}}, "dipole_e_Å": 0.45}, {"state": "the arriving gas", "is": "a molecule of ZrC₈H₂₄N₄", "lengths_Å": {"Zr106–N108": 2.06}, "bonded_neighbours_Å": {"Zr106": "N135 2.06, N117 2.06, N126 2.06, N108 2.06", "N108": "C109 1.44, C107 1.45, Zr106 2.06"}, "bader_charges_e": {"Zr106": 2.36, "N108": -1.26}, "homo_lumo_gap_eV": {"r²SCAN+rVV10": 4.14, "HSE06-D3(BJ)": 4.75}}, {"state": "the adsorbed complex", "is": "a minimum off the path, the lowest that was found with the gas whole, which may lie at another site", "energy_eV": -2.2, "lengths_Å": {"Zr106–N108": 2.09, "Zr106–O103": 2.16, "N126–Hf55": 2.33}, "bonded_neighbours_Å": {"Hf55": "O81 2.05, O103 2.08, O70 2.12, O72 2.17, O94 2.18, O97 2.29, N126 2.33", "O103": "H104 1.00, Hf55 2.08, Zr106 2.16", "Zr106": "N117 2.06, N135 2.09, N108 2.09, N126 2.29, O103 2.16", "N108": "C109 1.45, C107 1.45, Zr106 2.09", "N126": "C127 1.46, C125 1.47, Zr106 2.29, Hf55 2.33"}, "bader_charges_e": {"Hf55": 2.73, "O103": -1.33, "Zr106": 2.44, "N108": -1.24, "N126": -1.25, "sum over the atoms from the gas": 0.07}, "gap_eV": {"r²SCAN+rVV10": 3.21, "HSE06-D3(BJ)": 3.98}, "dipole_e_Å": 0.6, "other_bonds_since_the_reactants": "Hf24–O51, Hf55–N126, Hf74–O97 and O103–Zr106 formed, and O51–Hf55 parted"}, {"state": "the path's start", "is": "no minimum, but the point from which DFT's free relaxation began, as the potential's search placed it", "energy_eV": -0.09, "lengths_Å": {"H99–N108": 4.83, "Zr106–O72": 6.1, "O72–H99": 0.96, "Zr106–N108": 2.06}}, {"state": "the path's end", "is": "a minimum", "energy_eV": -2.74, "lengths_Å": {"H99–N108": 1.02, "Zr106–O72": 2.17, "O72–H99": 2.4, "Zr106–N108": 2.57}, "bonded_neighbours_Å": {"O72": "Hf74 2.03, Hf55 2.15, Zr106 2.17", "H99": "N108 1.02", "Zr106": "N126 2.09, N135 2.09, N117 2.10, N108 2.57, O72 2.17, O103 2.29", "N108": "H99 1.02, C109 1.46, C107 1.47, Zr106 2.57"}, "bader_charges_e": {"O72": -1.36, "H99": 0.41, "Zr106": 2.51, "N108": -1.1}, "gap_eV": {"r²SCAN+rVV10": 2.68, "HSE06-D3(BJ)": 3.52}, "dipole_e_Å": 0.42, "other_bonds_since_the_reactants": "O103–Zr106 formed"}, {"state": "the surface after the step", "is": "a minimum", "lengths_Å": {"Zr106–O72": 2.13}, "bonded_neighbours_Å": {"O72": "Hf74 2.04, Hf55 2.14, Zr106 2.13", "Zr106": "N126 2.06, N117 2.07, N135 2.09, O72 2.13, O103 2.22"}, "bader_charges_e": {"O72": -1.36, "Zr106": 2.47}, "gap_eV": {"r²SCAN+rVV10": 2.93, "HSE06-D3(BJ)": 3.8}, "band_edges_from_the_vacuum_eV": {"r²SCAN+rVV10": {"highest_filled": -4.45, "lowest_empty": -1.52}, "HSE06-D3(BJ)": {"highest_filled": -5.05, "lowest_empty": -1.26}}, "dipole_e_Å": 0.38, "other_bonds_since_the_reactants": "O103–Zr106 formed"}, {"state": "the leaving gas", "is": "a molecule of C₂H₇N", "lengths_Å": {"H99–N108": 1.01}, "bonded_neighbours_Å": {"H99": "N108 1.01", "N108": "H99 1.01, C109 1.45, C107 1.45"}, "bader_charges_e": {"H99": 0.34, "N108": -1.03}, "homo_lumo_gap_eV": {"r²SCAN+rVV10": 5.14, "HSE06-D3(BJ)": 5.59}}]}, "structures": {"about": "Positions in Å of the reacting groups and the atoms that hold them, with the vacuum along +z. The slab is periodic in its plane, so two bonded atoms may be printed a cell apart. The minima and saddles are r²SCAN+rVV10's.", "the path's start": "Hf55 4.19 4.66 16.81; O72 5.06 2.79 17.63; Hf74 4.94 1.32 16.10; H99 5.50 2.80 18.48; O103 4.90 5.51 18.51; Zr106 6.02 2.85 23.65; C107 5.70 -0.09 23.02; N108 5.00 1.18 23.01; C109 3.65 1.05 22.50; H110 5.20 -0.82 23.67; H111 5.76 -0.53 22.01; H112 6.72 0.03 23.39; H113 3.64 0.70 21.45; H114 3.12 2.00 22.53; H115 3.07 0.33 23.09; C116 6.86 2.50 26.53; N117 7.32 2.34 25.17; C118 8.67 1.81 25.11; H119 7.50 3.18 27.11; H120 5.84 2.90 26.55; H121 6.84 1.54 27.08; H122 9.00 1.72 24.07; H123 8.73 0.82 25.57; H124 9.38 2.46 25.64; C125 7.60 2.61 20.87; N126 7.30 3.31 22.10; C127 8.08 4.52 22.24; H128 6.99 1.71 20.78; H129 8.65 2.32 20.82; H130 7.41 3.25 19.98; H131 7.86 5.02 23.19; H132 9.16 4.32 22.21; H133 7.86 5.25 21.44; C134 3.66 4.91 23.76; N135 4.97 4.52 24.24; C136 5.58 5.57 25.04; H137 3.21 4.12 23.16; H138 2.97 5.12 24.59; H139 3.70 5.82 23.14; H140 6.57 5.26 25.39; H141 5.70 6.50 24.48; H142 4.98 5.80 25.94", "the path's end": "Hf55 4.22 4.55 16.73; O72 5.07 2.76 17.57; Hf74 4.95 1.33 16.13; H99 3.15 2.93 19.01; O103 4.80 5.03 18.67; Zr106 5.94 3.22 19.51; C107 3.17 1.19 20.01; N108 3.48 2.63 19.93; C109 2.72 3.38 20.93; H110 3.35 0.84 21.02; H111 2.12 0.99 19.76; H112 3.84 0.64 19.34; H113 1.65 3.13 20.92; H114 2.83 4.45 20.74; H115 3.12 3.17 21.92; C116 5.91 1.10 21.76; N117 6.35 1.37 20.42; C118 7.22 0.32 19.96; H119 6.76 1.02 22.46; H120 5.26 1.90 22.14; H121 5.36 0.15 21.84; H122 7.56 0.48 18.94; H123 6.72 -0.67 19.97; H124 8.11 0.22 20.61; C125 8.52 2.85 17.75; N126 7.79 3.70 18.67; C127 8.50 4.94 18.88; H128 7.95 1.94 17.54; H129 9.50 2.55 18.15; H130 8.68 3.36 16.78; H131 7.95 5.59 19.55; H132 9.50 4.78 19.31; H133 8.66 5.48 17.93; C134 5.35 5.68 21.64; N135 6.01 4.49 21.17; C136 7.13 4.18 22.04; H137 4.45 5.90 21.06; H138 5.02 5.58 22.69; H139 6.00 6.57 21.60; H140 7.67 3.30 21.68; H141 7.85 5.02 22.07; H142 6.81 3.98 23.07"}, "run_times": ["search for the step's paths with the learned potential PET-MAD and D3(BJ) (142 atoms): 8,855 s on 16 vCPUs (AMD EPYC).", "first guesses at the step's saddles with the learned potential PET-MAD and D3(BJ) (142 atoms): 677 s on 16 vCPUs (AMD EPYC).", "searches for saddles and their ends with a learned potential, and not DFT, 3 runs (142 atoms): 28 to 312 s each on one shared H100.", "turning groups about their bonds, with no energies: 5 s on 4 vCPUs (AMD EPYC).", "relaxations with a learned potential, and not DFT, 2 runs (132 to 142 atoms): 64 to 69 s each on one shared H100.", "checks of the proposed structures with the learned potential PET-MAD and D3(BJ), 2 runs (142 atoms): 145 to 861 s each on 8 vCPUs (AMD EPYC).", "r²SCAN+rVV10 relaxation in our DFT code, with the learned potential PET-MAD choosing the steps, 10 runs (105 to 142 atoms): 64 to 666 s each on 16 vCPUs (AMD EPYC, Intel Xeon).", "r²SCAN+rVV10 single point in our DFT code, with a search for lower electronic states, 12 runs (105 to 142 atoms): 131 to 428 s each on 16 vCPUs (AMD EPYC, Intel Xeon, Intel Xeon 6975P-C, Intel Xeon Platinum 8259CL).", "r²SCAN+rVV10 relaxation of a molecule in our DFT code, with the learned potential PET-MAD choosing the steps (37 atoms): 56 s on 16 vCPUs (AMD EPYC).", "r²SCAN+rVV10 single point of a molecule in our DFT code, with a search for lower electronic states (37 atoms): 48 s on 16 vCPUs (AMD EPYC).", "r²SCAN+rVV10 search for saddles and their ends in our DFT code, with the learned potential PET-MAD choosing the steps (142 atoms): 1,726 s on 16 vCPUs (Intel Xeon).", "search for the lowest product with the learned potential PET-MAD and D3(BJ) (142 atoms): 432 s on 16 vCPUs (Intel Xeon).", "r²SCAN+rVV10 relaxation of a molecule in our DFT code, with the learned potential PET-MAD choosing the steps, 2 runs (10 atoms): 21 to 58 s each on 8 vCPUs (AMD EPYC, Intel Xeon).", "r²SCAN+rVV10 single point of a molecule in our DFT code, with a search for lower electronic states, 2 runs (10 atoms): 19 to 26 s each on 8 vCPUs (AMD EPYC).", "rev-vdW-DF2 single point in our DFT code, with a search for lower electronic states, 2 runs (105 to 132 atoms): 90 to 188 s each on 16 vCPUs (AMD EPYC, Intel Xeon).", "RPBE single point in our DFT code, with a search for lower electronic states, 2 runs (105 to 132 atoms): 59 to 60 s each on 16 vCPUs (AMD EPYC).", "HSE06-D3(BJ) single point in our DFT code, with a search for lower electronic states (132 atoms): 1,342 s on 16 vCPUs (Intel Xeon).", "ωB97M-V single point in our DFT code, with a search for lower electronic states (132 atoms): 4,926 s on 16 vCPUs (Intel Xeon).", "rev-vdW-DF2 single point of a molecule in our DFT code, with a search for lower electronic states (37 atoms): 21 s on 16 vCPUs (AMD EPYC).", "RPBE single point of a molecule in our DFT code, with a search for lower electronic states (37 atoms): 14 s on 16 vCPUs (AMD EPYC).", "HSE06-D3(BJ) single point of a molecule in our DFT code, with a search for lower electronic states (37 atoms): 14 s on one H200.", "ωB97M-V single point of a molecule in our DFT code, with a search for lower electronic states (37 atoms): 23 s on one H200.", "rev-vdW-DF2 single point of a molecule in our DFT code, with a search for lower electronic states (10 atoms): 18 s on 8 vCPUs (AMD EPYC).", "RPBE single point of a molecule in our DFT code, with a search for lower electronic states (10 atoms): 11 s on 8 vCPUs (AMD EPYC).", "HSE06-D3(BJ) single point of a molecule in our DFT code, with a search for lower electronic states (10 atoms): 39 s on 8 vCPUs (Intel Xeon).", "ωB97M-V single point of a molecule in our DFT code, with a search for lower electronic states (10 atoms): 127 s on 8 vCPUs (Intel Xeon).", "HSE06-D3(BJ) single point in our DFT code, with a search for lower electronic states (105 atoms): 27 s on one H200.", "ωB97M-V single point in our DFT code, with a search for lower electronic states (105 atoms): 46 s on one H200.", "rev-vdW-DF2 single points on 3 structures in our DFT code, with a search for lower electronic states (142 atoms): 364 s on 16 vCPUs (AMD EPYC).", "RPBE single points on 3 structures in our DFT code, with a search for lower electronic states (142 atoms): 316 s on 16 vCPUs (Intel Xeon).", "HSE06-D3(BJ) single points on 3 structures in our DFT code, with a search for lower electronic states (142 atoms): 4,182 s on 16 vCPUs (Intel Xeon).", "ωB97M-V single points on 3 structures in our DFT code, with a search for lower electronic states (142 atoms): 21,640 s on 16 vCPUs (Intel Xeon).", "r²SCAN+rVV10 force constants by finite differences in our DFT code, 5 runs (37 to 142 atoms): 412 to 2,043 s each on 16 vCPUs (AMD EPYC).", "r²SCAN+rVV10 force constants by finite differences in our DFT code (10 atoms): 185 s on 8 vCPUs (AMD EPYC)."]}